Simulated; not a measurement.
{"capacitor": "A film of wurtzite AlN (0001), 8 cation planes thick, at the polar bulk's lattice, between Ni(001) electrodes", "model": "It's a periodic stack at 0 K, which starts as one domain with abrupt, coherent interfaces, though the search may move their outermost anions. One slab of the electrode joins the film's top to the next image's bottom, which shorts the capacitor. The cell's area is 83.3 Å², each plane has 10 of the film's cations, and the electrodes are strained onto it. Unless a change is named, the film starts stoichiometric, in whole bilayers. Polarisation is counted from the flat, layered form's, so it points to the metal-polar face.", "method": "Plane-wave PAW DFT in VASP 6.6.1 at 520 eV, with 2 irreducible k-points, Gaussian smearing of 0.15 eV and collinear spin. For each face the learned potential PET-MAD proposed structures, from a basin-hopping search of the registry and the outermost atoms' places, at one orientation of the electrode. Where it found several low ones, they were ranked by three DFT steps each, in a film of 6 cation planes whose middle was held as in the bulk. The whole stack's atoms and its third cell vector were then relaxed in r²SCAN+rVV10, with PET-MAD proposing the steps. Every other method is a single point on that structure. A barrier is the distance from the Fermi level to the film's band edge, extrapolated to its outermost cations along the straight line of the electrostatic potential at its middle's atoms, whose slope is the field. In a polar (001) fluorite that line is fitted with a tail from each face, which falls to 31% a plane, so its field is the one that the middle would have without the faces' distortions. r²SCAN+rVV10's edges are those of a crystal that repeats the film's middle, on a Γ-centred mesh and without spin–orbit coupling. Each other method's edges are those, moved by its difference from r²SCAN+rVV10 in the bulk. r²SCAN+rVV10, PBEsol, LDA and RPBE, whose gaps are too small, are each self-consistent in the whole stack. The values with HSE06's edges keep r²SCAN+rVV10's potential and Fermi level in the stack. The polarisation is the Berry phase of the crystal that repeats the middle, and the displacement field adds the electrons' response to the film's field, by PBEsol's optical permittivity. A layer's offset is null where it lacks a fifth or more of the bulk's anions. A contact is a pair within 1.2 times the sum of its covalent radii, and isn't a bond where anions lie between two metals.", "known_errors": "These ideal interfaces miss our marks against measured ones, which are rough, oxidised and full of defects. Our 52 barriers with HSE06's edges are a mean of 0.6 eV (28%) off, counting three that we couldn't calculate as wholly wrong, and their changes between electrodes 0.47 eV (94%), with 71% of signs right. In GaN the Fermi level always came out too near the valence band, by up to 1.2 eV. In our own tests, HSE06 in the whole stack differed from its edges alone by a mean of 0.15 eV, and by up to 0.7 (25%). An electrode twice as thick moved two stacks' barriers by up to 0.07 eV (3%), and Quantum ESPRESSO matched VASP's PBEsol barriers to a mean of 0.01 eV (under 1%). The barriers' changes on switching also miss our mark. Eight are a mean of 0.7 eV (130%) from measured ones, which is worse than guessing no change. SrRuO₃'s screening length on BaTiO₃ is 2.1 and 3.4 times two measured ones. An electrode twice as thick moved two stacks' changes by 0.05 eV (14 and 10%). Faces of nearly the same energy can have very different barriers, and the search can miss a lower one. Between HfO₂, Hf₀.₅Zr₀.₅O₂ and ZrO₂ on one electrode, beyond the usual shift between those films, 30% of the barriers differed by over 0.25 eV (14% of their mean), and the worst by 2.5 eV, which can reverse the change on switching. So such a difference may come from the face that was found, and not from the film or electrode.", "numerical_checks": "The relaxation took 11 DFT points, and left a largest force of 0.013 eV/Å. A finer k-mesh moves PBEsol's barriers by up to 0.006 eV (0.1% of its gap), and the voltage across the film from 0.109 to 0.107 V (by 2%).", "doubts": ["The electrode is strained by up to 5.8%."], "the_film's_bulk": {"lattice": "stress-free", "atoms_in_its_cell": 4, "that_cell's_r²SCAN+rVV10_edges_A": [3.101, 3.101, 4.968], "angles_deg": [90.0, 90.0, 120.0], "gaps_eV": {"r²SCAN+rVV10": 4.93, "PBEsol": 4.22, "LDA": 4.32, "RPBE": 4.34, "TASK": 6.01, "HSE06": 5.67}, "the_polar_phase's_r²SCAN+rVV10_polarisation_across_the_film_uC_per_cm2": 135.2, "its_PBEsol_optical_permittivity": 4.7}, "the_electrodes": {"crystal": "fcc Ni", "face": "Ni(001)", "r²SCAN+rVV10_bulk_a_b_c_A": [3.469, 3.469, 3.469], "principal_strains_to_fit_the_film_percent": [-2.1, -5.8], "atomic_planes": 6, "atoms_in_its_first_plane": {"Ni": 15}}, "on_switching": {"about": "The downward state is the upward one inverted. Each polarity has its own lowest interfaces, so these include any change in their bonding or registry, which a real electrode may not follow. The effective screening length is ε₀ times the barrier's change over the displacement field's, and is negative where that bonding outweighs the imperfect screening.", "either_electrode": {"electron_barrier_with_the_polarisation_pointing_away_less_towards_it_eV": {"r²SCAN+rVV10": -0.11, "PBEsol": -0.11, "LDA": -0.08, "RPBE": -0.12, "the_methods_agree_in_sign": "yes", "PBEsol_on_a_finer_k-mesh": -0.11}, "r²SCAN+rVV10_effective_screening_length_A": -0.004}}, "polarised_upwards": {"outcome": "It stays polar, with 100% of the bulk's polarisation across its middle.", "between_the_outermost_cation_planes_A": 17.44, "barriers_at_the_bottom_and_top_eV": {"HSE06's edges on r²SCAN+rVV10's line-up": {"for_electrons": [3.07, 3.18], "for_holes": [2.6, 2.49]}, "r²SCAN+rVV10": {"for_electrons": [2.98, 3.09], "for_holes": [1.95, 1.84]}, "PBEsol": {"for_electrons": [2.53, 2.64], "for_holes": [1.69, 1.58]}, "LDA": {"for_electrons": [2.65, 2.73], "for_holes": [1.67, 1.59]}, "RPBE": {"for_electrons": [2.59, 2.71], "for_holes": [1.75, 1.63]}, "PBEsol_on_a_finer_k-mesh": {"for_electrons": [2.52, 2.63], "for_holes": [1.7, 1.59]}}, "upward_field_in_the_film_MV_per_cm": {"r²SCAN+rVV10": 0.6, "PBEsol": 0.6, "LDA": 0.5, "RPBE": 0.7}, "r²SCAN+rVV10_in_the_middle": {"upward_polarisation_of_its_structure_at_no_field_uC_per_cm2": 135.5, "upward_displacement_field_uC_per_cm2": 135.8, "strain_across_the_film_percent": 0.1}, "r²SCAN+rVV10_cation_planes_from_the_bottom": {"height_A": [0.0, 2.49, 4.97, 7.45, 9.94, 12.43, 14.91, 17.44], "cations'_offset_above_their_layer's_anions_A": [0.57, 0.59, 0.59, 0.59, 0.59, 0.59, 0.59, 0.63], "that_offset_in_the_bulk_A": [0.59, 0.59, 0.59, 0.59, 0.59, 0.59, 0.59, 0.59], "states_at_the_Fermi_level_per_eV_and_cation": [0.007, 0.00075, 7.6e-05, 1.2e-05, 4.4e-05, 0.00033, 0.0045, 0.014], "cations'_mean_Bader_charge_e": [2.39, 2.4, 2.4, 2.4, 2.4, 2.4, 2.4, 2.28]}, "r²SCAN+rVV10_interfaces": {"bottom": {"outermost_cations_to_the_electrode's_first_plane_A": 2.41, "that_plane's_buckling_A": 0.43, "outermost_non-metals'_heights_beyond_those_cations_A": {"N": [0.45, 0.47, 0.49, 0.51, 0.59, 0.6, 0.62, 0.64, 0.66, 0.69]}, "contacts_from_the_film_to_the_electrode": [{"pair": "N–Ni", "per_nm2": 18.0, "shortest_and_mean_A": [1.93, 2.1]}, {"pair": "Al–Ni", "per_nm2": 18.0, "shortest_and_mean_A": [2.57, 2.68]}], "Bader_charge_of_the_electrode's_nearer_half_e_per_nm2": 3.23, "outermost_non-metals'_mean_Bader_charges_e": {"N": -2.1}, "mean_moment_in_the_electrode's_first_plane_muB": 0.75, "search": "PET-MAD relaxed 192 structures, and DFT tried 4. In J/m² over the chosen one they had 0.00, 0.61, 0.56, 0.63 in r²SCAN+rVV10, roughly, and 0.00, 0.52, 0.52, 0.57 on PET-MAD."}, "top": {"outermost_cations_to_the_electrode's_first_plane_A": 2.27, "that_plane's_buckling_A": 0.2, "outermost_non-metals'_heights_beyond_those_cations_A": {"N": [-0.65, -0.64, -0.64, -0.64, -0.63, -0.63, -0.63, -0.62, -0.62, -0.61]}, "contacts_from_the_film_to_the_electrode": [{"pair": "Al–Ni", "per_nm2": 25.2, "shortest_and_mean_A": [2.41, 2.63]}], "Bader_charge_of_the_electrode's_nearer_half_e_per_nm2": -5.77, "outermost_non-metals'_mean_Bader_charges_e": {"N": -2.37}, "mean_moment_in_the_electrode's_first_plane_muB": 0.57, "search": "PET-MAD relaxed 192 structures, and DFT tried 4. In J/m² over the chosen one they had 0.00, 0.48, 0.54, 0.52 in r²SCAN+rVV10, roughly, and 0.00, 0.38, 0.38, 0.47 on PET-MAD."}}, "r²SCAN+rVV10_structure": {"formula": "N80Al80Ni90", "cell_A": [[0.0, 5.371, 0.0], [-15.503, 0.0, 0.0], [6.365, -1.32, 31.163]], "only_these_atoms_are_printed": "those from 0.7 Å inside the outermost cations' planes to 3.7 Å outside", "atoms_x_y_z_A": "Ni -14.07 2.50 -2.65; Ni -14.99 0.41 -2.51; Ni -10.00 0.47 -2.48; Ni -11.00 3.64 -2.47; Ni -13.06 4.57 -2.44; Ni -8.94 2.61 -2.44; Ni -2.62 4.67 -2.39; Ni -1.56 1.42 -2.38; Ni -0.50 3.65 -2.38; Ni -6.84 1.52 -2.38; Ni -12.06 1.42 -2.37; Ni -4.70 0.47 -2.36; Ni -5.80 3.66 -2.36; Ni -3.63 2.59 -2.34; Ni -7.95 4.79 -2.22; N -13.89 0.97 -0.69; N -12.30 3.67 -0.66; N -10.78 0.95 -0.64; N -9.16 3.60 -0.62; N -3.05 3.65 -0.60; N -7.64 0.89 -0.59; N -15.46 3.66 -0.51; N -1.51 0.98 -0.49; N -4.58 0.95 -0.47; N -6.11 3.62 -0.45; Al -13.88 2.77 -0.06; Al -10.75 2.74 -0.05; Al -12.33 0.07 -0.04; Al -9.23 0.04 -0.03; Al -15.45 0.08 0.00; Al -7.64 2.69 0.01; Al -1.50 2.76 0.02; Al -3.04 0.06 0.04; Al -6.10 0.03 0.05; Al -4.57 2.74 0.06; N -10.77 2.72 16.79; N -9.21 0.06 16.80; N -6.13 0.05 16.80; N -4.58 2.75 16.80; N -7.67 2.74 16.81; N -15.42 0.05 16.81; N -12.31 0.03 16.82; N -3.03 0.06 16.82; N -1.48 2.73 16.82; N -13.86 2.73 16.83; Al -9.23 3.64 17.42; Al -10.76 0.93 17.43; Al -4.60 0.96 17.43; Al -13.86 0.93 17.44; Al -15.43 3.62 17.44; Al -3.03 3.64 17.45; Al -6.14 3.64 17.46; Al -1.47 0.94 17.46; Al -12.29 3.61 17.47; Al -7.67 0.95 17.47; Ni -9.25 0.68 19.63; Ni -8.19 2.84 19.63; Ni -6.09 1.77 19.66; Ni -12.37 4.99 19.66; Ni -7.14 4.99 19.66; Ni -13.42 2.82 19.68; Ni -10.31 3.90 19.68; Ni -11.34 1.77 19.70; Ni -5.05 3.93 19.72; Ni -1.97 4.99 19.74; Ni -0.95 1.79 19.77; Ni -4.02 0.70 19.78; Ni -3.00 2.84 19.78; Ni -14.45 0.67 19.79; Ni -15.45 3.92 19.83"}}, "run_times": ["r²SCAN+rVV10 relaxation of the film's bulk crystal in VASP (4 atoms): 126 s on 32 vCPUs (AMD EPYC).", "r²SCAN+rVV10, PBEsol, LDA, RPBE, TASK band edges of the film's bulk crystal in VASP (4 atoms): 22 s on 32 vCPUs (AMD EPYC).", "HSE06 band edges of the film's bulk crystal in VASP (4 atoms): 49 s on 32 vCPUs (AMD EPYC).", "r²SCAN+rVV10 Berry phases and PBEsol optical permittivity of the film's bulk crystal in VASP (4 atoms): 206 s on 32 vCPUs (Intel Xeon).", "r²SCAN+rVV10 relaxation of an electrode's bulk crystal in VASP (4 atoms): 412 s on 16 vCPUs (AMD EPYC).", "search for an interface's structure with the learned potential PET-MAD, 2 runs (170 atoms): 686 to 1,187 s each on 32 vCPUs (AMD EPYC, Intel Xeon).", "first relaxation of a capacitor with the learned potential PET-MAD, 8 runs (210 to 250 atoms): 21 to 42 s each on 8 vCPUs (AMD EPYC).", "r²SCAN+rVV10 relaxation of a capacitor in VASP, with steps from PET-MAD, 9 runs (210 to 250 atoms): 5,699 to 23,603 s each on 32 vCPUs (AMD EPYC, Intel Xeon).", "r²SCAN+rVV10 single point of a capacitor in VASP, with Bader charges by critic2 (250 atoms): 4,580 s on 32 vCPUs (Intel Xeon).", "PBEsol, LDA, RPBE single points of a capacitor in VASP (250 atoms): 8,390 s on 32 vCPUs (AMD EPYC).", "PBEsol single point of a capacitor in VASP (250 atoms): 5,318 s on 32 vCPUs (Intel Xeon).", "single points of a capacitor in VASP, with no result: 3,611 s on 32 vCPUs (Intel Xeon).", "r²SCAN+rVV10 band edges and Berry phase of a crystal that repeats the film's middle in VASP (4 atoms): 62 s on 32 vCPUs (AMD EPYC)."]}